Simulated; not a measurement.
{"formula": "Cd2Sb2O7", "space_group": "Imma", "property": "large polarons", "method": {"name": "r²SCAN, by Fröhlich's model and Feynman's solution of it, from the band masses, the Born charges and the vibrations at Γ", "program": "dft", "known_error": "In our tests on six simple semiconductors and halides, the electrons' coupling lay within 20% of the value that follows from measurements in five (listed by Devreese, arXiv:cond-mat/0004497) and was half of it in CuCl (whose measured phonon we took from memory), and holes, edges of d or f bands and compounds of Pb, Bi or Po weren't tested."}, "notes": ["Spin–orbit coupling is left out. Where an edge is made of the levels of Sb, other than s levels, it can change that carrier's mass severalfold, and the other values change with the mass.", "Masses are in electron masses, at the polar phonons' energy from each band edge, and α is the Fröhlich coupling. The model leaves out short-range forces, which can trap a carrier whatever its α.", "The remaining notes are on the crystal's structure and ground state.", "A real form can lie above another if it is made at high pressure or temperature. DFT can also misrank two forms, as r²SCAN puts rutile above anatase, and hcp Co above bcc.", "The gap of an oxide of Zn, Cd, In or tetravalent Sn in r²SCAN is often half the real one."], "structure": {"cell": {"a": 7.244, "b": 10.228, "c": 7.388}, "sites": [["Cd", "4a", 0, 0, 0], ["Cd", "4c", 0.25, 0.25, 0.25], ["Sb", "4b", 0, 0, 0.5], ["Sb", "4d", 0.25, 0.25, 0.75], ["O", "4e", 0, 0.25, 0.8468], ["O", "8h", 0, 0.0968, 0.2633], ["O", "16j", 0.2065, 0.1177, 0.5634]], "relaxed_in": "r²SCAN", "starting_structure": "a calculated one from the Materials Project"}, "values": {"electron_frohlich_coupling": 1.52, "electron_polaron_binding_meV": 76, "electron_polaron_mass_m_e": 0.3, "hole_frohlich_coupling": 4.61, "hole_polaron_binding_meV": 240, "hole_polaron_mass_m_e": 6.7, "mean_longitudinal_polar_phonon_meV": 49}, "ground_state": {"method": "r²SCAN", "program": "dft", "energy_above_hull_meV_per_atom": 12, "magnetic_order": "none"}, "notes_on_the_results": {"notes": ["ε∞ is 4.22 and ε₀ is 17.8, and 1/ε∞ − 1/ε₀, as a mean over directions, is 0.180. The longitudinal polar modes that screen most lie between 14 and 100 meV. One mean stands for them only roughly.", "Electrons, at Γ: the conductivity mass is 0.22, and α uses ⟨√m⟩² = 0.22. Summed over the polar modes, α is 1.52, and with a mean phonon of 49 meV the length √(ħ/2mω) is 18.6 Å. The polaron is bound by 75.7 meV, and its mass is 0.30.", "Holes, at Γ: the conductivity mass is 2.0, and α uses ⟨√m⟩² = 2.1. Summed over the polar modes, α is 4.61, and with a mean phonon of 49 meV the length √(ħ/2mω) is 6.2 Å. The polaron is bound by 240 meV, and its mass is 6.7.", "The remaining notes are on the crystal's structure and ground state.", "The crystal lies 12 meV per atom above another structure of this formula, one from the Materials Project in space group Fd-3m."]}, "run_times": {"this_property": ["r²SCAN DFPT Γ-point phonons, permittivity and Born charges with their ground state (22 atoms, 72 k-points, further k-points of its own for the field's response): 3.7 min on 16 vCPUs (Intel Xeon).", "r²SCAN single point with band energies (22 atoms, 45 k-points, bands at 56 k-points): 13 s on 16 vCPUs (Intel Xeon).", "Together these used 63 vCPU-minutes."]}}